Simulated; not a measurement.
{"material": "amorphous Ga₀.₉Lu₀.₁O₁.₅ on 4H-SiC", "family": "amorphous insulators on GaN and silicon carbide", "design": {"channel": "4H-SiC", "host": "Ga", "guest": "Lu", "share": 0.1, "nitrogen": 0}, "what": "band alignment of amorphous Ga₀.₉Lu₀.₁O₁.₅ on 4H-SiC(0001)", "method": "The line-up is the mean of 10 stacks in r²SCAN, and the insulator's edges are the median of 6 vibrating cells in dielectric-dependent PBE0. All were quenched with the learned potential PET-MAD. The channel's edges are HSE06's, with spin–orbit coupling. The code is our DFT code, but for the channel's lattice and spin–orbit shift and the permittivity, which are VASP's. The interfaces are abrupt, with no interlayer. A stack has a gap if r²SCAN gives it over 0.3 eV at its one k-point. The others are averaged in, and the barriers are unsound if they are the majority. The optical permittivity is from r²SCAN in VASP.", "check_against_measurements": {"summary": "Barriers for holes were compared with 18 photoemission values from three groups, mostly of simple oxides on GaN. A change of insulator within one group's values was 0.63 eV off, against 1.03 eV for predicting no change, but among the metal oxides alone it was hardly better than predicting no change. Barriers for electrons failed the same check (1.6 eV off, no better than no change), and oxynitrides, the interface's own dipole and the other properties are unchecked.", "properties": {"barrier for holes": {"bar": "missed, with an error in a change of 0.63 eV, where 0.5 was allowed and predicting no change gives 1.03", "least_change_taken_as_resolved": "0.65 eV"}}, "failed": {"barrier for electrons": "an error in a change of 1.63 eV, against a bar of 0.50 and 1.60 for predicting no change"}}, "known_limit": "Against 12 measured cases on GaN and SiC, ten of this method's conduction edges were within about 0.8 eV, as often high as low. MgO's was about 3 eV too low, and that of an oxide of Al and Ti 1.5 eV too high. So a change in the barrier for electrons between insulators was no better than predicting none.", "caveats": ["By our own rule, a cell is partly crystallised if its cations' strongest Bragg peak is over half a perfect crystal's. Glassy ones have 0.15 to 0.4 of it, and some lie between.", "The hybrid's gaps of these glasses can miss those of real films by about 2 eV either way. Silica's is 9.9 eV against a measured 8.9 (Afanas'ev and Stesmans, 2000), and MgO's barriers on GaN are 2.3 eV for holes and 0.1 for electrons, against a measured 1.2 and 2.8 (Supardan and colleagues, 2019)."], "percent_of_stacks_with_a_gap": 100.0, "channel_gap_ev": 3.137, "values": {"electron_barrier_ev": -0.887, "hole_barrier_ev": 2.447, "insulator_gap_ev": 4.697, "density_g_cm3": 5.536, "optical_permittivity": 3.438}, "standard_errors_of_sampling": {"electron_barrier_ev": 0.093, "hole_barrier_ev": 0.108, "insulator_gap_ev": 0.09, "density_g_cm3": 0.054, "optical_permittivity": 0.037}, "partly_crystallised_but_counted_with_the_rest": {"stacks": "0 of 10", "cells_of_the_glass": "0 of 6"}, "definitions": "The barrier for holes is the channel's valence edge less the insulator's, and that for electrons is the insulator's conduction edge less the channel's. By our own rule, the glass's valence edge passes over one filled level for every 20 anions, which in oxides usually puts it 0.2 to 0.7 eV under the highest, and with nitrogen can put it further. Its conduction edge passes over up to as many empty levels that are spread over fewer than ten atoms.", "run_times": ["r²SCAN and HSE06 on the channel's crystal in our DFT code (8 atoms): 8 s on 16 vCPUs (Intel Xeon).", "melt, quench and vibrations of the glass with PET-MAD, 6 runs (120 atoms): 2,137 to 2,236 s each on 4 vCPUs (AMD EPYC).", "r²SCAN relaxation of the glass in our DFT code, 6 runs (120 atoms): 237 to 424 s each on 16 vCPUs (AMD EPYC, Intel Xeon).", "levels of the glass in our DFT code, once with HSE06 and twice with dielectric-dependent PBE0, 6 runs (120 atoms): 476 to 861 s each on 16 vCPUs (AMD EPYC, Intel Xeon).", "melt and quench of the insulator on the channel with PET-MAD, 10 runs (290 atoms): 1,416 to 2,298 s each on 16 vCPUs (AMD EPYC).", "r²SCAN relaxation of the stack in our DFT code, 10 runs (386 atoms): 205 to 427 s each on 16 vCPUs (Intel Xeon)."]}